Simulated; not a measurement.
{"series": "The ions of CoFₙCl, in the gas", "what_changes": "the number of F ligands, n", "about": "These values are gathered from the members' own records, and the series may have further members that aren't given here. A pair of members is compared in the methods that have both. The methods disagree on it if two put it in opposite orders, each by more than any stated margin, and it's otherwise too close to tell if one is within that margin. Signs are counted likewise. A percentage is null where the mean size is within the margin. Agreement between methods doesn't show that they're right.", "quantities": [{"quantity": "the vertical ionisation energy, in eV", "methods_and_checks": ["Single points in PySCF, in a triple-zeta basis with diffuse functions (quadruple zeta for CCSD(T)), on ωB97X-D3(BJ) structures, with a shared spin–orbit shift and, unless the value is vertical, zero-point energy. A member may never have been made. The check that follows covers only the members that are marked as within it. On 24 measured vertical ionisation energies of transition metals' compounds (d⁰ and d¹⁰ halides and oxides, metallocenes and two carbonyls), ωB97M-V is off by a mean of 0.22 eV (2.3%), which passes the limit of 5% that was set beforehand, as do its trends."], "members": [{"member": "CoCl", "note": "The lowest state of CoCl⁺ at the neutral's structure differs from the neutral's by more than one electron's orbital, so a spectrum's first strong band may be another's. In the reference determinant of CCSD(T), CoCl is a mixture of spins (⟨S²⟩ is 2.62, against 2.00 for a pure triplet), which makes CCSD(T) and B2GP-PLYP-D3(BJ) less sure. Its own record has more doubts.", "ωB97M-V": 8.77, "PBE0-D3(BJ)": 8.61, "r²SCAN-D4": 8.72, "B2GP-PLYP-D3(BJ)": 8.27, "CCSD(T)": 8.57}, {"member": "CoFCl", "ωB97M-V": 11.09, "PBE0-D3(BJ)": 10.77, "r²SCAN-D4": 10.2, "B2GP-PLYP-D3(BJ)": 11.07, "CCSD(T)": 11.07}, {"member": "CoF2Cl", "ωB97M-V": 12.26, "PBE0-D3(BJ)": 12.07, "r²SCAN-D4": 11.64, "B2GP-PLYP-D3(BJ)": 12.33, "CCSD(T)": 12.28}], "agreement": {"margin": 0.05, "all methods": {"on_each_member's_sign": {"agree": 3, "disagree": 0}, "on_each_pair's_order": {"agree": 3, "disagree": 0}}, "PBE0-D3(BJ) against ωB97M-V": {"on_each_member's_sign": {"agree": 3, "disagree": 0}, "on_each_pair's_order": {"agree": 3, "disagree": 0}, "mean_difference": -0.223, "mean_absolute_difference_as_percent_of_the_mean_size": 2.1, "mean_absolute_difference_in_changes_between_members_as_percent_of_their_mean_size": 4.6}, "r²SCAN-D4 against ωB97M-V": {"on_each_member's_sign": {"agree": 3, "disagree": 0}, "on_each_pair's_order": {"agree": 3, "disagree": 0}, "mean_difference": -0.52, "mean_absolute_difference_as_percent_of_the_mean_size": 4.9, "mean_absolute_difference_in_changes_between_members_as_percent_of_their_mean_size": 24.1}, "B2GP-PLYP-D3(BJ) against ωB97M-V": {"on_each_member's_sign": {"agree": 3, "disagree": 0}, "on_each_pair's_order": {"agree": 3, "disagree": 0}, "mean_difference": -0.15, "mean_absolute_difference_as_percent_of_the_mean_size": 1.8, "mean_absolute_difference_in_changes_between_members_as_percent_of_their_mean_size": 16.3}, "CCSD(T) against ωB97M-V": {"on_each_member's_sign": {"agree": 3, "disagree": 0}, "on_each_pair's_order": {"agree": 3, "disagree": 0}, "mean_difference": -0.0667, "mean_absolute_difference_as_percent_of_the_mean_size": 0.7, "mean_absolute_difference_in_changes_between_members_as_percent_of_their_mean_size": 6.3}}}, {"quantity": "the adiabatic ionisation energy, in eV", "methods_and_checks": ["Single points in PySCF, in a triple-zeta basis with diffuse functions (quadruple zeta for CCSD(T)), on ωB97X-D3(BJ) structures, with a shared spin–orbit shift and, unless the value is vertical, zero-point energy. A member may never have been made. Each ion has the lowest form that any start reached. Other isomers weren't searched for, and may lie lower. The check that follows covers only the members that are marked as within it. On 23 measured adiabatic ionisation energies of transition metals' compounds (small oxides, carbonyls, Cp compounds and three monofluorides), ωB97M-V is off by a mean of 0.22 eV (2.9%), which passes the limit of 5% that was set beforehand, as do its trends."], "members": [{"member": "CoCl", "note": "In the reference determinant of CCSD(T), CoCl is a mixture of spins (⟨S²⟩ is 2.62, against 2.00 for a pure triplet), which makes CCSD(T) and B2GP-PLYP-D3(BJ) less sure. In B2GP-PLYP-D3(BJ), CoCl slid away from the electronic state that it started in.", "ωB97M-V": 8.75, "PBE0-D3(BJ)": 8.59, "r²SCAN-D4": 8.7, "B2GP-PLYP-D3(BJ)": 8.26, "CCSD(T)": 8.55}, {"member": "CoFCl", "ωB97M-V": 10.9, "PBE0-D3(BJ)": 10.59, "r²SCAN-D4": 10.06, "B2GP-PLYP-D3(BJ)": 10.88, "CCSD(T)": 10.74}, {"member": "CoF2Cl", "note": "In r²SCAN-D4 the adiabatic ionisation energy is above the vertical one, by up to 0.31 eV in electronic energy, which a method's own lowest structures and states couldn't give. These are single points on ωB97X-D3(BJ)'s, so at least one of the two values is poor there. The quartet of CoF2Cl⁺ lies too close to its sextet to be sure of its spin.", "ωB97M-V": 11.9, "PBE0-D3(BJ)": 11.85, "r²SCAN-D4": 11.93, "B2GP-PLYP-D3(BJ)": 11.84, "CCSD(T)": 11.95}], "agreement": {"margin": 0.05, "all methods": {"on_each_member's_sign": {"agree": 3, "disagree": 0}, "on_each_pair's_order": {"agree": 3, "disagree": 0}}, "PBE0-D3(BJ) against ωB97M-V": {"on_each_member's_sign": {"agree": 3, "disagree": 0}, "on_each_pair's_order": {"agree": 3, "disagree": 0}, "mean_difference": -0.173, "mean_absolute_difference_as_percent_of_the_mean_size": 1.6, "mean_absolute_difference_in_changes_between_members_as_percent_of_their_mean_size": 8.3}, "r²SCAN-D4 against ωB97M-V": {"on_each_member's_sign": {"agree": 3, "disagree": 0}, "on_each_pair's_order": {"agree": 3, "disagree": 0}, "mean_difference": -0.287, "mean_absolute_difference_as_percent_of_the_mean_size": 2.9, "mean_absolute_difference_in_changes_between_members_as_percent_of_their_mean_size": 27.6}, "B2GP-PLYP-D3(BJ) against ωB97M-V": {"on_each_member's_sign": {"agree": 3, "disagree": 0}, "on_each_pair's_order": {"agree": 3, "disagree": 0}, "mean_difference": -0.19, "mean_absolute_difference_as_percent_of_the_mean_size": 1.8, "mean_absolute_difference_in_changes_between_members_as_percent_of_their_mean_size": 14.9}, "CCSD(T) against ωB97M-V": {"on_each_member's_sign": {"agree": 3, "disagree": 0}, "on_each_pair's_order": {"agree": 3, "disagree": 0}, "mean_difference": -0.103, "mean_absolute_difference_as_percent_of_the_mean_size": 1.3, "mean_absolute_difference_in_changes_between_members_as_percent_of_their_mean_size": 7.9}}}, {"quantity": "the adiabatic electron affinity, in eV", "methods_and_checks": ["Single points in PySCF, in a triple-zeta basis with diffuse functions (quadruple zeta for CCSD(T)), on ωB97X-D3(BJ) structures, with a shared spin–orbit shift and, unless the value is vertical, zero-point energy. A member may never have been made. Each ion has the lowest form that any start reached. Other isomers weren't searched for, and may lie lower. The check that follows covers only the members that are marked as within it. On 36 measured adiabatic electron affinities of transition metals' compounds (mostly oxides and carbonyls, with only two halides), ωB97M-V is off by a mean of 0.20 eV (9.8%), which passes the limit of 12% that was set beforehand, as do its trends."], "members": [{"member": "CoCl", "note": "In the reference determinant of CCSD(T), CoCl is a mixture of spins (⟨S²⟩ is 2.62, against 2.00 for a pure triplet), which makes CCSD(T) and B2GP-PLYP-D3(BJ) less sure. In B2GP-PLYP-D3(BJ), CoCl slid away from the electronic state that it started in.", "ωB97M-V": 1.36, "PBE0-D3(BJ)": 1.46, "r²SCAN-D4": 1.57, "B2GP-PLYP-D3(BJ)": 1.7, "CCSD(T)": 1.58}, {"member": "CoFCl", "note": "In the reference determinant of CCSD(T), CoFCl⁻ is a mixture of spins (⟨S²⟩ is 2.19, against 2.00 for a pure triplet), which makes CCSD(T) and B2GP-PLYP-D3(BJ) less sure.", "ωB97M-V": 2.31, "PBE0-D3(BJ)": 2.17, "r²SCAN-D4": 2.42, "B2GP-PLYP-D3(BJ)": 2.12, "CCSD(T)": 2.26}, {"member": "CoF2Cl", "ωB97M-V": 4.15, "PBE0-D3(BJ)": 3.89, "r²SCAN-D4": 3.39, "B2GP-PLYP-D3(BJ)": 4.24, "CCSD(T)": 4.03}], "agreement": {"margin": 0.05, "all methods": {"on_each_member's_sign": {"agree": 3, "disagree": 0}, "on_each_pair's_order": {"agree": 3, "disagree": 0}}, "PBE0-D3(BJ) against ωB97M-V": {"on_each_member's_sign": {"agree": 3, "disagree": 0}, "on_each_pair's_order": {"agree": 3, "disagree": 0}, "mean_difference": -0.1, "mean_absolute_difference_as_percent_of_the_mean_size": 6.4, "mean_absolute_difference_in_changes_between_members_as_percent_of_their_mean_size": 12.9}, "r²SCAN-D4 against ωB97M-V": {"on_each_member's_sign": {"agree": 3, "disagree": 0}, "on_each_pair's_order": {"agree": 3, "disagree": 0}, "mean_difference": -0.147, "mean_absolute_difference_as_percent_of_the_mean_size": 13.8, "mean_absolute_difference_in_changes_between_members_as_percent_of_their_mean_size": 34.8}, "B2GP-PLYP-D3(BJ) against ωB97M-V": {"on_each_member's_sign": {"agree": 3, "disagree": 0}, "on_each_pair's_order": {"agree": 3, "disagree": 0}, "mean_difference": 0.08, "mean_absolute_difference_as_percent_of_the_mean_size": 7.9, "mean_absolute_difference_in_changes_between_members_as_percent_of_their_mean_size": 19.0}, "CCSD(T) against ωB97M-V": {"on_each_member's_sign": {"agree": 3, "disagree": 0}, "on_each_pair's_order": {"agree": 3, "disagree": 0}, "mean_difference": 0.0167, "mean_absolute_difference_as_percent_of_the_mean_size": 5.0, "mean_absolute_difference_in_changes_between_members_as_percent_of_their_mean_size": 12.2}}}, {"quantity": "the peak of the total cross section for ionisation by electrons, in Å²", "methods_and_checks": ["The binary-encounter-Bethe (BEB) model, on PySCF's Hartree–Fock orbitals with its threshold moved to DFT's ionisation energy, or on G₀W₀'s levels from ωB97X-D3(BJ). Both have core potentials beyond Ne. On 1 measured peak cross section of a transition metal's compound, BEB on Hartree–Fock's levels is off by 0.30 Å² (2.0%), but that is too few to judge."], "members": [{"member": "CoCl", "note": "Hartree–Fock settled in another electronic state than DFT's, so the sum on its levels is rougher than usual. In the reference determinant of CCSD(T), CoCl is a mixture of spins (⟨S²⟩ is 2.62, against 2.00 for a pure triplet), which makes CCSD(T) and B2GP-PLYP-D3(BJ) less sure. Its own record has more doubts.", "BEB on Hartree–Fock's levels": 6.58, "BEB on G₀W₀'s levels": 7.6}, {"member": "CoFCl", "BEB on Hartree–Fock's levels": 7.11, "BEB on G₀W₀'s levels": 7.49}, {"member": "CoF2Cl", "BEB on Hartree–Fock's levels": 7.16, "BEB on G₀W₀'s levels": 8.38}], "agreement": {"BEB on G₀W₀'s levels against BEB on Hartree–Fock's levels": {"on_each_member's_sign": {"agree": 3, "disagree": 0}, "on_each_pair's_order": {"agree": 2, "disagree": 1}, "mean_difference": 0.873, "mean_absolute_difference_as_percent_of_the_mean_size": 12.6, "mean_absolute_difference_in_changes_between_members_as_percent_of_their_mean_size": 144.8}}}, {"quantity": "the mean static electronic polarisability, in Å³", "methods_and_checks": ["ωB97M-V without its VV10 term, in PySCF, with all electrons in x2c-TZVPPall and diffuse functions. The polarisability is the electronic part alone, from the dipole in small static fields. The check that follows covers only the members that are marked as within it. On 16 measured polarisabilities (of hydrides, halides, three metallocenes and OsO4), ωB97M-V is off by a mean of 0.31 Å³ (3.6%), which passes the limit of 6% that was set beforehand, as do its trends."], "members": [{"member": "CoCl", "note": "In the reference determinant of CCSD(T), CoCl is a mixture of spins (⟨S²⟩ is 2.62, against 2.00 for a pure triplet), which makes CCSD(T) and B2GP-PLYP-D3(BJ) less sure. In B2GP-PLYP-D3(BJ), CoCl slid away from the electronic state that it started in.", "ωB97M-V": 7.02}, {"member": "CoFCl", "ωB97M-V": 5.59}, {"member": "CoF2Cl", "ωB97M-V": 6.84}]}]}